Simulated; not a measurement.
{"formula": "Cs2LiCeBr6", "space_group": "Fm-3m", "property": "magnetic ordering temperature, exchange couplings and magnons", "method": {"name": "r²SCAN+U (U = 1 eV on Ce) fit to collinear orders' energies, with a classical Monte Carlo", "program": "The DFT code and UppASD 6.0.2", "known_error": "Our tests had too few crystals with such spins to give its error."}, "notes": ["These values belong to the calculated collinear order, which may well not be the real one, and another order would have others.", "The couplings are from the energies of collinear orders, with the relaxed crystal held. 8 runs were made, in cells of up to 40 atoms. The k-meshes have 9 to 18 points.", "The remaining notes are on the crystal's structure and ground state.", "In our tests on UO₂, CeO₂ and CeF₃, the gap in r²SCAN+U was about 1 to 3 eV too narrow (against the measured gaps in Chen and Kaltsoyannis, J. Phys. Chem. C 126, 11426, 2022; Lukens et al., Chemical Science, 2023; and Itoh et al., Journal of Luminescence, 2009).", "r²SCAN+U can choose the wrong magnetic order, or give one to a crystal that really has none."], "caution": "The crystal's structure or ground state is in some doubt; see the notes after the results.", "structure": {"cell": {"a": 11.276}, "sites": [["Cs", "8c", 0.25, 0.25, 0.25], ["Li", "4a", 0, 0, 0], ["Ce", "4b", 0.5, 0.5, 0.5], ["Br", "24e", 0.2433, 0, 0]], "relaxed_in": "r²SCAN+U (U = 1 eV on Ce)", "starting_structure": "a calculated one from the Materials Project"}, "values": {"curie_temperature_K": null}, "ground_state": {"method": "r²SCAN+U", "program": "dft", "energy_above_hull_meV_per_atom": 1, "magnetic_order": "ferromagnetic", "kind_of_order_is_decided_in_this_method": false}, "notes_on_the_results": {"notes": ["Because of the f moments of Ce, none of the figures below is given as a value.", "They are fitted to E = −Σ J e·e over pairs of unit vectors, so a positive J favours parallel spins. There is 1 coupling, out to 8.0 Å, which takes in those of longer bonds. The fit misses the energies by 0.00 meV per spin, where those energies span 0.06 meV per spin. The spins are Ce 1.0 μB, by the orders' net moments. Spin–orbit coupling is left out, and the functional describes the f moments of Ce badly, so what follows may be far from the truth. One of the orders lies 0.05 meV per spin below the calculated order.", "No coupling reaches 0.01 meV, so its spins are as good as free, and there are no values.", "The remaining notes are on the crystal's structure and ground state.", "The magnetic order is undecided, since the lowest states are too close to rank with confidence. The spins lie 8.0 Å or more apart and hardly couple, so they would be paramagnetic at all but the lowest temperatures."]}, "run_times": {"this_property": ["r²SCAN+U single point, 4 runs (20 atoms, spin-polarised): from 17 s (16 k-points) to 83 s (18 k-points) on 4 vCPUs, summing to 2.4 min.", "r²SCAN+U single point, 4 runs (40 atoms, 9 k-points, spin-polarised): 21 to 35 s each on 16 vCPUs (AMD EPYC), summing to 1.9 min.", "Together these used 39 vCPU-minutes."]}}